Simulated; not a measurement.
{"formula": "Ga4SnS7", "space_group": "Pc", "property": "relaxed structure and ground state", "method": {"name": "r²SCAN0", "program": "dft", "in_general": "The crystal is relaxed with density functional theory in a plane-wave PAW code, using r²SCAN0, a hybrid of r²SCAN with a quarter of exact exchange, with spin. DFT starts from a learned potential's guess (PET-MAD or PET-OMat) where that lies near the starting structure, and from the starting structure too where the guess goes far. A few collinear magnetic orders are tried wherever a moment survives, and the relaxation keeps the starting symmetry unless such an order lowers it. All this is at 0 K, for perfectly ordered crystals, without zero-point energy, spin–orbit coupling, a Hubbard U or long-range dispersion forces. Here r²SCAN relaxes each crystal first and searches its magnetic orders. r²SCAN0 then relaxes it again on a coarser k-mesh, and its energy is corrected to the usual mesh by the change that r²SCAN shows between the two. In HSE06, where we tested it, that leaves an error of about 2 meV per atom in an insulator, and up to 20 in a metal. Where both functionals give a crystal no moments and a gap of over 0.15 eV, and r²SCAN shows that the coarser mesh displaces its structure, that is corrected in the same way.", "caveats": ["Here k is in the reciprocal axes of the conventional cell. r²SCAN0 is meant for wide gaps. In our tests, those that it put under 5 eV were 0.8 eV too wide on average."]}, "structure": {"cell": {"a": 7.293, "b": 6.4, "c": 12.472, "beta": 106.34}, "sites": [["Ga", "2a", 0, 0.0602, 0], ["Ga", "2a", 0.2486, 0.4248, 0.5081], ["Ga", "2a", 0.3701, 0.2479, 0.2424], ["Ga", "2a", 0.504, 0.0728, 0.002], ["Sn", "2a", 0.8483, 0.3676, 0.1974], ["S", "2a", 0.0913, 0.0666, 0.1912], ["S", "2a", 0.2167, 0.2435, 0.9306], ["S", "2a", 0.3618, 0.4195, 0.6923], ["S", "2a", 0.4754, 0.2619, 0.4366], ["S", "2a", 0.6024, 0.0633, 0.1931], ["S", "2a", 0.7329, 0.2577, 0.9573], ["S", "2a", 0.9638, 0.2693, 0.4357]], "relaxed_in": "r²SCAN0", "starting_structure": "a measured one from the Crystallography Open Database", "before_relaxation": {"space_group": "Pc", "cell": {"a": 7.269, "b": 6.361, "c": 12.408, "beta": 106.56}, "sites": [["Ga", "2a", 0, 0.0627, 0], ["Ga", "2a", 0.2514, 0.4225, 0.5097], ["Ga", "2a", 0.3738, 0.2488, 0.2437], ["Ga", "2a", 0.5075, 0.0757, 0.0021], ["Sn", "2a", 0.8498, 0.3801, 0.1976], ["S", "2a", 0.0915, 0.0692, 0.1931], ["S", "2a", 0.2169, 0.2449, 0.9285], ["S", "2a", 0.368, 0.4135, 0.6951], ["S", "2a", 0.4828, 0.2634, 0.4391], ["S", "2a", 0.6094, 0.0647, 0.1948], ["S", "2a", 0.7327, 0.2652, 0.9536], ["S", "2a", 0.9613, 0.2716, 0.4375]]}}, "values": {"volume_Å3_per_atom": 23.27, "density_g_per_cm3": 3.7, "formation_energy_eV_per_atom": -0.832, "band_gap_eV": 4.21, "least_direct_gap_eV": 4.44, "magnetic_order": "none"}, "measured": ["Measured at an unlisted temperature: a = 7.269 Å, b = 6.361 Å, c = 12.408 Å and β = 106.56° (Luo et al., Chemistry of Materials, 2014; COD 4001920). The relaxed volume is 1.6% larger. In the measured cell, the relaxed fractional coordinates put every atom within 0.08 Å of its measured place."], "notes_on_the_results": {"notes": ["Relaxed Ga₄SnS₇: space group Pc, 24 atoms in the primitive cell, 23.27 Å³ per atom, 3.70 g/cm³", "Neighbours: Ga1, Ga2, Ga3 and Ga4 have 4 S at 2.21 to 2.33 Å [GaS₄ tetrahedron, angles 102 to 117°]. Sn has 4 S at 2.63 to 2.96 Å [SnS₄, all to one side, with angles of 78 to 154°]. S1, S5 and S7 have 2 Ga at 2.25 to 2.29 Å (103 to 106° apart) and 1 Sn at 2.63 to 2.92 Å. S2 and S4 have 3 Ga at 2.28 to 2.33 Å. S3 has 2 Ga at 2.21 Å (105° apart). S6 has 2 Ga at 2.24 and 2.26 Å (107° apart) and 1 Sn at 2.96 Å. The shortest Ga–Ga distance is 3.50 Å and Ga–Sn 3.52 Å.", "Formation energy: −0.832 eV per atom, from α-Ga (space group Cmce), grey Sn (space group Fd-3m) and orthorhombic S₈ (space group Fddd).", "Magnetism: no moments.", "r²SCAN had relaxed the crystal to 23.48 Å³ per atom.", "Band gap (r²SCAN0): 4.21 eV, indirect, from the zone-boundary point k = (0.5, 0, 0) to Γ. The least direct gap is 4.44 eV, at Γ. On this structure r²SCAN's gap is 2.72 eV, and its least direct gap is 2.94 eV. Here k is in the reciprocal axes of the conventional cell. r²SCAN0 is meant for wide gaps. In our tests, those that it put under 5 eV were 0.8 eV too wide on average."]}, "run_times": {"this_calculation": ["The learned potential PET-MAD, first guess at the structure, which DFT may not use (24 atoms): 11 s on 4 vCPUs (AMD EPYC).", "r²SCAN single point, 3 runs (24 atoms): from 11 s (24 k-points, spin-polarised) to 24 s (72 k-points) on 16 vCPUs (AMD EPYC), summing to 47 s.", "r²SCAN single point (24 atoms, 12 k-points): 10 s on 4 vCPUs (AMD EPYC).", "r²SCAN relaxation (24 atoms, 24 k-points, 6 steps): 16 s on 16 vCPUs (AMD EPYC).", "r²SCAN0 relaxation (24 atoms, 12 k-points, 6 steps): 76 s on 16 vCPUs (AMD EPYC).", "r²SCAN single point with band energies, 2 runs (24 atoms, 24 k-points): 18 s (bands at 26 k-points) and 26 s (bands at 70 k-points) on 16 vCPUs (AMD EPYC).", "r²SCAN0 single point with band energies (24 atoms, 24 k-points, bands at 2 k-points): 73 s on 32 vCPUs (AMD EPYC).", "Together these used 89 vCPU-minutes."]}}